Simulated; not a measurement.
{"formula": "EuGa2Se2S2", "space_group": "Cccm", "property": "Bader charges", "method": {"name": "r²SCAN+rVV10, with Bader's analysis of the density", "program": "our DFT code", "known_error": "In our tests on over 100 crystals, our DFT code's and VASP's mean charges of an element differed by 0.01 e in the median, and by about 0.3 e at most, in perchlorates, where our DFT code's match a calculation with all the electrons."}, "notes": ["A Bader charge is not an oxidation state: in a salt it's usually smaller, and in an alloy it also counts how the atoms share the space.", "Our own script averages the atoms' charges, and gives any maximum of the density on a bond between two like atoms of a non-metal or metalloid to those atoms.", "The remaining notes are on the crystal's structure and ground state.", "r²SCAN can make the volume of a compound of divalent Eu 5% too small.", "r²SCAN puts europium's filled 4f states too high, so the real gap may be much wider than r²SCAN's.", "r²SCAN+rVV10 can choose the wrong magnetic order, or give one to a crystal that really has none."], "caution": "The crystal's structure or ground state is in some doubt; see the notes after the results.", "structure": {"cell": {"a": 6.154, "b": 10.471, "c": 10.572}, "sites": [["Eu", "4a", 0, 0, 0.25], ["Ga", "8l", 0.0061, 0.2648, 0], ["Se", "8k", 0.25, 0.25, 0.3274], ["S", "8l", 0.2276, 0.0846, 0]], "relaxed_in": "r²SCAN+rVV10", "starting_structure": "a calculated one, made by putting other elements into a structure from the Materials Project or the Crystallography Open Database and relaxing it with the learned potential PET-OMat"}, "values": {"mean_charges_e": {"Eu": 1.52, "Ga": 1.19, "Se": -0.91, "S": -1.04}, "mean_basin_volumes_Å3": {"Eu": 21.0, "Ga": 12.8, "Se": 32.0, "S": 29.1}}, "ground_state": {"method": "r²SCAN+rVV10", "program": "our DFT code", "energy_above_hull_meV_per_atom": 17, "magnetic_order": "antiferromagnetic", "kind_of_order_is_decided_in_this_method": false}, "notes_on_the_results": {"notes": ["The remaining notes are on the crystal's structure and ground state.", "The magnetic order is undecided, since the lowest states are too close to rank with confidence.", "The gap depends on the order: in r²SCAN+rVV10 and on the same k-points, another state, with a net moment of 7.0 μB per formula unit, has a gap that is 0.07 eV narrower."]}, "run_times": {"this_property": ["Our DFT code, r²SCAN+rVV10 single point with Bader charges (28 atoms, 54 k-points, spin-polarised): 78 s on 16 vCPUs (Intel Xeon)."]}}